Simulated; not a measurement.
{"formula": "KMgCl3", "space_group": "Pm-3m", "property": "effective masses", "method": {"name": "r²SCAN without spin–orbit coupling or phonons, as the bare bands' conductivity masses, averaged over each edge's carriers at 300 K", "program": "The DFT code and BoltzTraP2 26.3.1", "known_error": "In our tests against HSE06 with spin–orbit coupling, r²SCAN's mean masses were 8% off for the electrons of 12 semiconductors and 13% off for the holes of nine, which were mostly too light."}, "notes": ["The distance to the next band is the least at one k-point, among the states within 0.1 eV of the edge.", "Spin–orbit coupling splits a degenerate valence top, and in our tests on nine cubic crystals made the holes' density-of-states mass 1.8 times lighter.", "The remaining notes are on the crystal's structure and ground state.", "The gap of a halide in r²SCAN is typically 25 to 35% too narrow, by our tests."], "caution": "The crystal's structure or ground state is in some doubt; see the notes after the results.", "values": {"electron_mass_mₑ": 0.39, "electron_density_of_states_mass_mₑ": 0.39, "effective_density_of_conduction_states_at_300_K_per_cm3": 6e+18, "conduction_bottom_at": "Γ", "distance_to_the_next_conduction_band_eV": 0.84, "hole_mass_mₑ": 1.8, "hole_density_of_states_mass_mₑ": 7.2, "effective_density_of_valence_states_at_300_K_per_cm3": 4.8e+20, "valence_top_at": "R", "distance_to_the_next_valence_band_eV": 0.0}, "structure": {"cell": {"a": 4.967}, "sites": [["K", "1a", 0, 0, 0], ["Mg", "1b", 0.5, 0.5, 0.5], ["Cl", "3c", 0, 0.5, 0.5]], "relaxed_in": "r²SCAN", "starting_structure": "a calculated one from the Materials Cloud three-dimensional crystals database, as copied in the data set Massive Atomic Diversity"}, "ground_state": {"method": "r²SCAN", "program": "dft", "energy_above_hull_meV_per_atom": 21, "magnetic_order": "none"}, "notes_on_the_results": {"notes": ["Three bands meet at the valence top, to within 5 meV.", "The remaining notes are on the crystal's structure and ground state.", "The crystal lies 21 meV per atom above another structure of this formula, one from Alexandria in space group Pnma."]}, "run_times": {"this_property": ["r²SCAN single point with band energies, 6 runs (5 atoms, 5×5×5 k-mesh): from 4 s (bands at 11 k-points) to 12 s (bands at 320 k-points) on 4 vCPUs (AMD EPYC), summing to 46 s.", "BoltzTraP2, band interpolation and Boltzmann transport (5 atoms, 4 bands, 333 irreducible k-points): 17 s on 4 vCPUs (AMD EPYC).", "Together these used 4.2 vCPU-minutes."]}}